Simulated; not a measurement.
{"series": "on several surfaces: SiMe₃(NHSiMe₃) binds at X–H and loses Me as CH₄", "what_changes": "the surface", "about": "These values are gathered from the members' own records, and the series may have further members that aren't given here. A pair of members is compared in the methods that have both. The methods disagree on it if two put it in opposite orders, each by more than any stated margin, and it's otherwise too close to tell if one is within that margin. Signs are counted likewise. A percentage is null where the mean size is within the margin. Agreement between methods doesn't show that they're right.", "quantities": [{"quantity": "the barrier from the lowest earlier minimum on the surface to the saddle, in eV", "methods_and_checks": ["Plane-wave PAW DFT on slabs in VASP 6.6.1, with no zero-point terms. A learned potential proposed the structures, r²SCAN+rVV10 converged them, and any other method is a single point on those. This sort of step missed our check against measurements. Against 4 measured apparent activation energies, of silanes with silica's OH and of water with Al–CH₃, with zero-point terms added, r²SCAN+rVV10 was off by 0.27 eV on average (31% of their mean size), and too low in 2. On the same structures the error was 0.26 eV (30%) in HSE06-D3(BJ), 0.28 eV (33%) in rev-vdW-DF2, 0.48 eV (56%) in RPBE. Of 5 differences over 0.3 eV between those cases, r²SCAN+rVV10 had the right sign in 3, and was off by 0.45 eV (55%) on average. One reference was measured in supercritical CO₂, and one is our slope through two measured rates. No barrier of a metal precursor, or on a nitride, was checked. As a rough test of energies, one molecule's ligand exchanges in r²SCAN+rVV10 released this share of a whole cycle's measured heat, which includes the film's condensation: 72% for Al₂O₃. These checks, and any counts of repeated searches, are from calculations in our DFT code, another code. On our DFT code's structures for 81 cases, VASP's barriers and energies differed from that code's by a mean 0.016 eV in r²SCAN+rVV10 (1.4% of their mean size), by 0.009 eV or less in HSE06-D3(BJ) and RPBE (under 1%), and by 0.031 eV in rev-vdW-DF2 (3%). In the 38 quickest of 64 cases that were repeated whole, r²SCAN+rVV10's values differed by a median 0.013 eV (1%). But three of those searches ended with another path or site, and had values up to fourfold, or 1.5 eV, apart. RPBE has no dispersion term, so can put a state that dispersion binds, as it does a large adsorbed molecule, far too high. The methods' agreement is therefore also counted without it. A value “on a cluster” is a hybrid's on the slab, corrected to the named method on a cluster that is cut from it, and so isn't independent of that hybrid's."], "members": [{"member": "amorphous SiO₂ with 4.1 OH per nm²", "note": "It lies at whichever site of one amorphous patch its own search chose, so a difference from another member can be that of their sites.", "r²SCAN+rVV10": 1.55, "CCSD(T) on a cluster": 1.76, "HSE06-D3(BJ)": 1.63, "rev-vdW-DF2": 1.46, "RPBE": 1.48, "ωB97M-V on a cluster": 1.67}, {"member": "α-cristobalite SiO₂(101) with 4.9 single silanols per nm²", "r²SCAN+rVV10": 1.82, "CCSD(T) on a cluster": 2.05, "HSE06-D3(BJ)": 1.9, "rev-vdW-DF2": 1.74, "RPBE": 1.98, "ωB97M-V on a cluster": 1.97}, {"member": "β-Si₃N₄(0001) with 6.0 NH₂ and 6.0 NH per nm²", "r²SCAN+rVV10": 2.35, "CCSD(T) on a cluster": 2.41, "HSE06-D3(BJ)": 2.33, "rev-vdW-DF2": 2.31, "RPBE": 2.9, "ωB97M-V on a cluster": 2.39}], "agreement": {"margin": 0.03, "all methods but CCSD(T) on a cluster and RPBE and ωB97M-V on a cluster": {"on_each_member's_sign": {"agree": 3, "disagree": 0}, "on_each_pair's_order": {"agree": 3, "disagree": 0}}, "all methods": {"on_each_member's_sign": {"agree": 3, "disagree": 0}, "on_each_pair's_order": {"agree": 3, "disagree": 0}}, "HSE06-D3(BJ) against r²SCAN+rVV10": {"on_each_member's_sign": {"agree": 3, "disagree": 0}, "on_each_pair's_order": {"agree": 3, "disagree": 0}, "mean_difference": 0.0467, "mean_absolute_difference_as_percent_of_the_mean_size": 3.1, "mean_absolute_difference_in_changes_between_members_as_percent_of_their_mean_size": 12.5}, "rev-vdW-DF2 against r²SCAN+rVV10": {"on_each_member's_sign": {"agree": 3, "disagree": 0}, "on_each_pair's_order": {"agree": 3, "disagree": 0}, "mean_difference": -0.07, "mean_absolute_difference_as_percent_of_the_mean_size": 3.7, "mean_absolute_difference_in_changes_between_members_as_percent_of_their_mean_size": 6.3}, "CCSD(T) on a cluster against r²SCAN+rVV10": {"on_each_member's_sign": {"agree": 3, "disagree": 0}, "on_each_pair's_order": {"agree": 3, "disagree": 0}, "mean_difference": 0.167, "mean_absolute_difference_as_percent_of_the_mean_size": 8.7, "mean_absolute_difference_in_changes_between_members_as_percent_of_their_mean_size": 21.2}, "RPBE against r²SCAN+rVV10": {"on_each_member's_sign": {"agree": 3, "disagree": 0}, "on_each_pair's_order": {"agree": 3, "disagree": 0}, "mean_difference": 0.213, "mean_absolute_difference_as_percent_of_the_mean_size": 13.6, "mean_absolute_difference_in_changes_between_members_as_percent_of_their_mean_size": 77.5}, "ωB97M-V on a cluster against r²SCAN+rVV10": {"on_each_member's_sign": {"agree": 3, "disagree": 0}, "on_each_pair's_order": {"agree": 3, "disagree": 0}, "mean_difference": 0.103, "mean_absolute_difference_as_percent_of_the_mean_size": 5.4, "mean_absolute_difference_in_changes_between_members_as_percent_of_their_mean_size": 13.7}}}, {"quantity": "the largest rise on the whole way from the reactants to the products, any desorption included, in eV", "methods_and_checks": ["Plane-wave PAW DFT on slabs in VASP 6.6.1, with no zero-point terms. A learned potential proposed the structures, r²SCAN+rVV10 converged them, and any other method is a single point on those. This sort of step missed our check against measurements. Against 4 measured apparent activation energies, of silanes with silica's OH and of water with Al–CH₃, with zero-point terms added, r²SCAN+rVV10 was off by 0.27 eV on average (31% of their mean size), and too low in 2. On the same structures the error was 0.26 eV (30%) in HSE06-D3(BJ), 0.28 eV (33%) in rev-vdW-DF2, 0.48 eV (56%) in RPBE. Of 5 differences over 0.3 eV between those cases, r²SCAN+rVV10 had the right sign in 3, and was off by 0.45 eV (55%) on average. One reference was measured in supercritical CO₂, and one is our slope through two measured rates. No barrier of a metal precursor, or on a nitride, was checked. As a rough test of energies, one molecule's ligand exchanges in r²SCAN+rVV10 released this share of a whole cycle's measured heat, which includes the film's condensation: 72% for Al₂O₃. These checks, and any counts of repeated searches, are from calculations in our DFT code, another code. On our DFT code's structures for 81 cases, VASP's barriers and energies differed from that code's by a mean 0.016 eV in r²SCAN+rVV10 (1.4% of their mean size), by 0.009 eV or less in HSE06-D3(BJ) and RPBE (under 1%), and by 0.031 eV in rev-vdW-DF2 (3%). In the 38 quickest of 64 cases that were repeated whole, r²SCAN+rVV10's values differed by a median 0.013 eV (1%). But three of those searches ended with another path or site, and had values up to fourfold, or 1.5 eV, apart. RPBE has no dispersion term, so can put a state that dispersion binds, as it does a large adsorbed molecule, far too high. The methods' agreement is therefore also counted without it. A value “on a cluster” is a hybrid's on the slab, corrected to the named method on a cluster that is cut from it, and so isn't independent of that hybrid's."], "members": [{"member": "amorphous SiO₂ with 4.1 OH per nm²", "note": "It lies at whichever site of one amorphous patch its own search chose, so a difference from another member can be that of their sites.", "r²SCAN+rVV10": 1.55, "CCSD(T) on a cluster": 1.76, "HSE06-D3(BJ)": 1.63, "rev-vdW-DF2": 1.46, "RPBE": 1.76, "ωB97M-V on a cluster": 1.67}, {"member": "α-cristobalite SiO₂(101) with 4.9 single silanols per nm²", "r²SCAN+rVV10": 1.82, "CCSD(T) on a cluster": 2.05, "HSE06-D3(BJ)": 1.9, "rev-vdW-DF2": 1.74, "RPBE": 2.24, "ωB97M-V on a cluster": 1.97}, {"member": "β-Si₃N₄(0001) with 6.0 NH₂ and 6.0 NH per nm²", "r²SCAN+rVV10": 2.35, "CCSD(T) on a cluster": 2.41, "HSE06-D3(BJ)": 2.33, "rev-vdW-DF2": 2.31, "RPBE": 3.26, "ωB97M-V on a cluster": 2.39}], "agreement": {"margin": 0.03, "all methods but CCSD(T) on a cluster and RPBE and ωB97M-V on a cluster": {"on_each_member's_sign": {"agree": 3, "disagree": 0}, "on_each_pair's_order": {"agree": 3, "disagree": 0}}, "all methods": {"on_each_member's_sign": {"agree": 3, "disagree": 0}, "on_each_pair's_order": {"agree": 3, "disagree": 0}}, "HSE06-D3(BJ) against r²SCAN+rVV10": {"on_each_member's_sign": {"agree": 3, "disagree": 0}, "on_each_pair's_order": {"agree": 3, "disagree": 0}, "mean_difference": 0.0467, "mean_absolute_difference_as_percent_of_the_mean_size": 3.1, "mean_absolute_difference_in_changes_between_members_as_percent_of_their_mean_size": 12.5}, "rev-vdW-DF2 against r²SCAN+rVV10": {"on_each_member's_sign": {"agree": 3, "disagree": 0}, "on_each_pair's_order": {"agree": 3, "disagree": 0}, "mean_difference": -0.07, "mean_absolute_difference_as_percent_of_the_mean_size": 3.7, "mean_absolute_difference_in_changes_between_members_as_percent_of_their_mean_size": 6.3}, "CCSD(T) on a cluster against r²SCAN+rVV10": {"on_each_member's_sign": {"agree": 3, "disagree": 0}, "on_each_pair's_order": {"agree": 3, "disagree": 0}, "mean_difference": 0.167, "mean_absolute_difference_as_percent_of_the_mean_size": 8.7, "mean_absolute_difference_in_changes_between_members_as_percent_of_their_mean_size": 21.2}, "RPBE against r²SCAN+rVV10": {"on_each_member's_sign": {"agree": 3, "disagree": 0}, "on_each_pair's_order": {"agree": 3, "disagree": 0}, "mean_difference": 0.513, "mean_absolute_difference_as_percent_of_the_mean_size": 26.9, "mean_absolute_difference_in_changes_between_members_as_percent_of_their_mean_size": 87.5}, "ωB97M-V on a cluster against r²SCAN+rVV10": {"on_each_member's_sign": {"agree": 3, "disagree": 0}, "on_each_pair's_order": {"agree": 3, "disagree": 0}, "mean_difference": 0.103, "mean_absolute_difference_as_percent_of_the_mean_size": 5.4, "mean_absolute_difference_in_changes_between_members_as_percent_of_their_mean_size": 13.7}}}, {"quantity": "the saddle's energy from the gas, in eV", "methods_and_checks": ["Plane-wave PAW DFT on slabs in VASP 6.6.1, with no zero-point terms. A learned potential proposed the structures, r²SCAN+rVV10 converged them, and any other method is a single point on those. This sort of step missed our check against measurements. Against 4 measured apparent activation energies, of silanes with silica's OH and of water with Al–CH₃, with zero-point terms added, r²SCAN+rVV10 was off by 0.27 eV on average (31% of their mean size), and too low in 2. On the same structures the error was 0.26 eV (30%) in HSE06-D3(BJ), 0.28 eV (33%) in rev-vdW-DF2, 0.48 eV (56%) in RPBE. Of 5 differences over 0.3 eV between those cases, r²SCAN+rVV10 had the right sign in 3, and was off by 0.45 eV (55%) on average. One reference was measured in supercritical CO₂, and one is our slope through two measured rates. No barrier of a metal precursor, or on a nitride, was checked. As a rough test of energies, one molecule's ligand exchanges in r²SCAN+rVV10 released this share of a whole cycle's measured heat, which includes the film's condensation: 72% for Al₂O₃. These checks, and any counts of repeated searches, are from calculations in our DFT code, another code. On our DFT code's structures for 81 cases, VASP's barriers and energies differed from that code's by a mean 0.016 eV in r²SCAN+rVV10 (1.4% of their mean size), by 0.009 eV or less in HSE06-D3(BJ) and RPBE (under 1%), and by 0.031 eV in rev-vdW-DF2 (3%). In the 38 quickest of 64 cases that were repeated whole, r²SCAN+rVV10's values differed by a median 0.013 eV (1%). But three of those searches ended with another path or site, and had values up to fourfold, or 1.5 eV, apart. RPBE has no dispersion term, so can put a state that dispersion binds, as it does a large adsorbed molecule, far too high. The methods' agreement is therefore also counted without it. A value “on a cluster” is a hybrid's on the slab, corrected to the named method on a cluster that is cut from it, and so isn't independent of that hybrid's."], "members": [{"member": "amorphous SiO₂ with 4.1 OH per nm²", "note": "It lies at whichever site of one amorphous patch its own search chose, so a difference from another member can be that of their sites.", "r²SCAN+rVV10": 0.35, "CCSD(T) on a cluster": 0.53, "HSE06-D3(BJ)": 0.32, "rev-vdW-DF2": 0.27, "RPBE": 1.76, "ωB97M-V on a cluster": 0.42}, {"member": "α-cristobalite SiO₂(101) with 4.9 single silanols per nm²", "r²SCAN+rVV10": 0.87, "CCSD(T) on a cluster": 1.03, "HSE06-D3(BJ)": 0.88, "rev-vdW-DF2": 0.85, "RPBE": 2.24, "ωB97M-V on a cluster": 0.94}, {"member": "β-Si₃N₄(0001) with 6.0 NH₂ and 6.0 NH per nm²", "r²SCAN+rVV10": 1.73, "CCSD(T) on a cluster": 1.72, "HSE06-D3(BJ)": 1.62, "rev-vdW-DF2": 1.76, "RPBE": 3.26, "ωB97M-V on a cluster": 1.71}], "agreement": {"margin": 0.03, "all methods but CCSD(T) on a cluster and RPBE and ωB97M-V on a cluster": {"on_each_member's_sign": {"agree": 3, "disagree": 0}, "on_each_pair's_order": {"agree": 3, "disagree": 0}}, "all methods": {"on_each_member's_sign": {"agree": 3, "disagree": 0}, "on_each_pair's_order": {"agree": 3, "disagree": 0}}, "HSE06-D3(BJ) against r²SCAN+rVV10": {"on_each_member's_sign": {"agree": 3, "disagree": 0}, "on_each_pair's_order": {"agree": 3, "disagree": 0}, "mean_difference": -0.0433, "mean_absolute_difference_as_percent_of_the_mean_size": 5.1, "mean_absolute_difference_in_changes_between_members_as_percent_of_their_mean_size": 8.7}, "rev-vdW-DF2 against r²SCAN+rVV10": {"on_each_member's_sign": {"agree": 3, "disagree": 0}, "on_each_pair's_order": {"agree": 3, "disagree": 0}, "mean_difference": -0.0233, "mean_absolute_difference_as_percent_of_the_mean_size": 4.4, "mean_absolute_difference_in_changes_between_members_as_percent_of_their_mean_size": 8.0}, "CCSD(T) on a cluster against r²SCAN+rVV10": {"on_each_member's_sign": {"agree": 3, "disagree": 0}, "on_each_pair's_order": {"agree": 3, "disagree": 0}, "mean_difference": 0.11, "mean_absolute_difference_as_percent_of_the_mean_size": 11.9, "mean_absolute_difference_in_changes_between_members_as_percent_of_their_mean_size": 13.8}, "RPBE against r²SCAN+rVV10": {"on_each_member's_sign": {"agree": 3, "disagree": 0}, "on_each_pair's_order": {"agree": 3, "disagree": 0}, "mean_difference": 1.44, "mean_absolute_difference_as_percent_of_the_mean_size": 146.1, "mean_absolute_difference_in_changes_between_members_as_percent_of_their_mean_size": 11.6}, "ωB97M-V on a cluster against r²SCAN+rVV10": {"on_each_member's_sign": {"agree": 3, "disagree": 0}, "on_each_pair's_order": {"agree": 3, "disagree": 0}, "mean_difference": 0.04, "mean_absolute_difference_as_percent_of_the_mean_size": 5.4, "mean_absolute_difference_in_changes_between_members_as_percent_of_their_mean_size": 6.5}}}, {"quantity": "the adsorption energy, in eV", "methods_and_checks": ["Plane-wave PAW DFT on slabs in VASP 6.6.1, with no zero-point terms. A learned potential proposed the structures, r²SCAN+rVV10 converged them, and any other method is a single point on those. This sort of step missed our check against measurements. Against 4 measured apparent activation energies, of silanes with silica's OH and of water with Al–CH₃, with zero-point terms added, r²SCAN+rVV10 was off by 0.27 eV on average (31% of their mean size), and too low in 2. On the same structures the error was 0.26 eV (30%) in HSE06-D3(BJ), 0.28 eV (33%) in rev-vdW-DF2, 0.48 eV (56%) in RPBE. Of 5 differences over 0.3 eV between those cases, r²SCAN+rVV10 had the right sign in 3, and was off by 0.45 eV (55%) on average. One reference was measured in supercritical CO₂, and one is our slope through two measured rates. No barrier of a metal precursor, or on a nitride, was checked. As a rough test of energies, one molecule's ligand exchanges in r²SCAN+rVV10 released this share of a whole cycle's measured heat, which includes the film's condensation: 72% for Al₂O₃. These checks, and any counts of repeated searches, are from calculations in our DFT code, another code. On our DFT code's structures for 81 cases, VASP's barriers and energies differed from that code's by a mean 0.016 eV in r²SCAN+rVV10 (1.4% of their mean size), by 0.009 eV or less in HSE06-D3(BJ) and RPBE (under 1%), and by 0.031 eV in rev-vdW-DF2 (3%). In the 38 quickest of 64 cases that were repeated whole, r²SCAN+rVV10's values differed by a median 0.013 eV (1%). But three of those searches ended with another path or site, and had values up to fourfold, or 1.5 eV, apart. RPBE has no dispersion term, so can put a state that dispersion binds, as it does a large adsorbed molecule, far too high. The methods' agreement is therefore also counted without it. A value “on a cluster” is a hybrid's on the slab, corrected to the named method on a cluster that is cut from it, and so isn't independent of that hybrid's."], "members": [{"member": "amorphous SiO₂ with 4.1 OH per nm²", "note": "It lies at whichever site of one amorphous patch its own search chose, so a difference from another member can be that of their sites.", "r²SCAN+rVV10": -1.2, "CCSD(T) on a cluster": -1.22, "HSE06-D3(BJ)": -1.31, "rev-vdW-DF2": -1.19, "RPBE": 0.28, "ωB97M-V on a cluster": -1.24}, {"member": "α-cristobalite SiO₂(101) with 4.9 single silanols per nm²", "r²SCAN+rVV10": -0.95, "CCSD(T) on a cluster": -1.02, "HSE06-D3(BJ)": -1.02, "rev-vdW-DF2": -0.9, "RPBE": 0.26, "ωB97M-V on a cluster": -1.02}, {"member": "β-Si₃N₄(0001) with 6.0 NH₂ and 6.0 NH per nm²", "r²SCAN+rVV10": -0.63, "CCSD(T) on a cluster": -0.68, "HSE06-D3(BJ)": -0.71, "rev-vdW-DF2": -0.55, "RPBE": 0.36, "ωB97M-V on a cluster": -0.68}], "agreement": {"margin": 0.03, "all methods but CCSD(T) on a cluster and RPBE and ωB97M-V on a cluster": {"on_each_member's_sign": {"agree": 3, "disagree": 0}, "on_each_pair's_order": {"agree": 3, "disagree": 0}}, "all methods": {"on_each_member's_sign": {"agree": 0, "disagree": 3}, "on_each_pair's_order": {"agree": 2, "disagree": 0, "too_close_to_tell": 1}}, "HSE06-D3(BJ) against r²SCAN+rVV10": {"on_each_member's_sign": {"agree": 3, "disagree": 0}, "on_each_pair's_order": {"agree": 3, "disagree": 0}, "mean_difference": -0.0867, "mean_absolute_difference_as_percent_of_the_mean_size": 9.4, "mean_absolute_difference_in_changes_between_members_as_percent_of_their_mean_size": 7.0}, "rev-vdW-DF2 against r²SCAN+rVV10": {"on_each_member's_sign": {"agree": 3, "disagree": 0}, "on_each_pair's_order": {"agree": 3, "disagree": 0}, "mean_difference": 0.0467, "mean_absolute_difference_as_percent_of_the_mean_size": 5.0, "mean_absolute_difference_in_changes_between_members_as_percent_of_their_mean_size": 12.3}, "CCSD(T) on a cluster against r²SCAN+rVV10": {"on_each_member's_sign": {"agree": 3, "disagree": 0}, "on_each_pair's_order": {"agree": 3, "disagree": 0}, "mean_difference": -0.0467, "mean_absolute_difference_as_percent_of_the_mean_size": 5.0, "mean_absolute_difference_in_changes_between_members_as_percent_of_their_mean_size": 8.8}, "RPBE against r²SCAN+rVV10": {"on_each_member's_sign": {"agree": 0, "disagree": 3}, "on_each_pair's_order": {"agree": 2, "disagree": 0, "too_close_to_tell": 1}, "mean_difference": 1.23, "mean_absolute_difference_as_percent_of_the_mean_size": 132.4, "mean_absolute_difference_in_changes_between_members_as_percent_of_their_mean_size": 86.0}, "ωB97M-V on a cluster against r²SCAN+rVV10": {"on_each_member's_sign": {"agree": 3, "disagree": 0}, "on_each_pair's_order": {"agree": 3, "disagree": 0}, "mean_difference": -0.0533, "mean_absolute_difference_as_percent_of_the_mean_size": 5.8, "mean_absolute_difference_in_changes_between_members_as_percent_of_their_mean_size": 5.3}}}, {"quantity": "the reaction energy, in eV", "methods_and_checks": ["Plane-wave PAW DFT on slabs in VASP 6.6.1, with no zero-point terms. A learned potential proposed the structures, r²SCAN+rVV10 converged them, and any other method is a single point on those. This sort of step missed our check against measurements. Against 4 measured apparent activation energies, of silanes with silica's OH and of water with Al–CH₃, with zero-point terms added, r²SCAN+rVV10 was off by 0.27 eV on average (31% of their mean size), and too low in 2. On the same structures the error was 0.26 eV (30%) in HSE06-D3(BJ), 0.28 eV (33%) in rev-vdW-DF2, 0.48 eV (56%) in RPBE. Of 5 differences over 0.3 eV between those cases, r²SCAN+rVV10 had the right sign in 3, and was off by 0.45 eV (55%) on average. One reference was measured in supercritical CO₂, and one is our slope through two measured rates. No barrier of a metal precursor, or on a nitride, was checked. As a rough test of energies, one molecule's ligand exchanges in r²SCAN+rVV10 released this share of a whole cycle's measured heat, which includes the film's condensation: 72% for Al₂O₃. These checks, and any counts of repeated searches, are from calculations in our DFT code, another code. On our DFT code's structures for 81 cases, VASP's barriers and energies differed from that code's by a mean 0.016 eV in r²SCAN+rVV10 (1.4% of their mean size), by 0.009 eV or less in HSE06-D3(BJ) and RPBE (under 1%), and by 0.031 eV in rev-vdW-DF2 (3%). In the 38 quickest of 64 cases that were repeated whole, r²SCAN+rVV10's values differed by a median 0.013 eV (1%). But three of those searches ended with another path or site, and had values up to fourfold, or 1.5 eV, apart. RPBE has no dispersion term, so can put a state that dispersion binds, as it does a large adsorbed molecule, far too high. The methods' agreement is therefore also counted without it. A value “on a cluster” is a hybrid's on the slab, corrected to the named method on a cluster that is cut from it, and so isn't independent of that hybrid's."], "members": [{"member": "amorphous SiO₂ with 4.1 OH per nm²", "note": "It lies at whichever site of one amorphous patch its own search chose, so a difference from another member can be that of their sites.", "r²SCAN+rVV10": -2.23, "HSE06-D3(BJ)": -2.29, "rev-vdW-DF2": -2.14, "RPBE": -1.18}, {"member": "α-cristobalite SiO₂(101) with 4.9 single silanols per nm²", "r²SCAN+rVV10": -2.13, "CCSD(T) on a cluster": -2.27, "HSE06-D3(BJ)": -2.19, "rev-vdW-DF2": -2.03, "RPBE": -1.28, "ωB97M-V on a cluster": -2.23}, {"member": "β-Si₃N₄(0001) with 6.0 NH₂ and 6.0 NH per nm²", "r²SCAN+rVV10": -1.29, "CCSD(T) on a cluster": -1.47, "HSE06-D3(BJ)": -1.41, "rev-vdW-DF2": -1.2, "RPBE": -0.24, "ωB97M-V on a cluster": -1.43}], "agreement": {"margin": 0.03, "all methods but RPBE and CCSD(T) on a cluster and ωB97M-V on a cluster": {"on_each_member's_sign": {"agree": 3, "disagree": 0}, "on_each_pair's_order": {"agree": 3, "disagree": 0}}, "all methods": {"on_each_member's_sign": {"agree": 3, "disagree": 0}, "on_each_pair's_order": {"agree": 2, "disagree": 1}}, "HSE06-D3(BJ) against r²SCAN+rVV10": {"on_each_member's_sign": {"agree": 3, "disagree": 0}, "on_each_pair's_order": {"agree": 3, "disagree": 0}, "mean_difference": -0.08, "mean_absolute_difference_as_percent_of_the_mean_size": 4.2, "mean_absolute_difference_in_changes_between_members_as_percent_of_their_mean_size": 6.4}, "rev-vdW-DF2 against r²SCAN+rVV10": {"on_each_member's_sign": {"agree": 3, "disagree": 0}, "on_each_pair's_order": {"agree": 3, "disagree": 0}, "mean_difference": 0.0933, "mean_absolute_difference_as_percent_of_the_mean_size": 5.0, "mean_absolute_difference_in_changes_between_members_as_percent_of_their_mean_size": 1.1}, "RPBE against r²SCAN+rVV10": {"on_each_member's_sign": {"agree": 3, "disagree": 0}, "on_each_pair's_order": {"agree": 2, "disagree": 1}, "mean_difference": 0.983, "mean_absolute_difference_as_percent_of_the_mean_size": 52.2, "mean_absolute_difference_in_changes_between_members_as_percent_of_their_mean_size": 21.3}, "CCSD(T) on a cluster against r²SCAN+rVV10": {"on_each_member's_sign": {"agree": 2, "disagree": 0}, "on_each_pair's_order": {"agree": 1, "disagree": 0}, "mean_difference": -0.16, "mean_absolute_difference_as_percent_of_the_mean_size": 9.4, "mean_absolute_difference_in_changes_between_members_as_percent_of_their_mean_size": 4.8}, "ωB97M-V on a cluster against r²SCAN+rVV10": {"on_each_member's_sign": {"agree": 2, "disagree": 0}, "on_each_pair's_order": {"agree": 1, "disagree": 0}, "mean_difference": -0.12, "mean_absolute_difference_as_percent_of_the_mean_size": 7.0, "mean_absolute_difference_in_changes_between_members_as_percent_of_their_mean_size": 4.8}}}]}